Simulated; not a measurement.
{"formula": "RbCoTeO6", "space_group": "P312", "property": "band gap", "method": {"name": "HSE06, without phonons or spin–orbit coupling, but for the values that name the coupling", "program": "dft", "known_error": "In our tests on 44 magnetic insulators of 3d metals, HSE06 missed the measured gap, mostly an edge of absorption, by 0.7 eV on average, and was usually too wide."}, "notes": ["HSE06's band edges were sought on its k-mesh, at points where the ground state's bands lie at or near their edges, and where its own levels pointed to a narrower gap. So a place that symmetry doesn't fix is usually taken from those bands, and is only rough.", "That is with the moments along c, and is only an estimate, since a magnet's band edges may be other states in the two methods.", "Coordinates of k are in the reciprocal axes of the conventional cell.", "The remaining notes are on the crystal's structure and ground state.", "r²SCAN+U can choose the wrong magnetic order, or give one to a crystal that really has none."], "caution": "The crystal's structure or ground state is in some doubt; see the notes after the results.", "values": {"band_gap_eV": 2.22, "gap_type": "direct", "valence_top_at": "near k = (0.66, −0.33, 0.29)", "conduction_bottom_at": "near k = (0.66, −0.33, 0.29)", "least_direct_gap_eV": 2.22, "band_gap_with_spin_orbit_eV": 2.14, "sizes_of_the_largest_moments_within_atomic_spheres_μB": {"Co": 1.7}}, "structure": {"cell": {"a": 5.035, "c": 6.378}, "sites": [["Rb", "1a", 0, 0, 0], ["Co", "1d", "1/3", "2/3", 0.5], ["Te", "1f", "2/3", "1/3", 0.5], ["O", "6l", 0.0113, 0.3947, 0.3312]], "relaxed_in": "r²SCAN+U (U = 2.3 eV on Co)", "starting_structure": "a calculated one from the Alexandria database"}, "ground_state": {"method": "r²SCAN+U", "program": "dft", "energy_above_hull_meV_per_atom": 104, "band_gap_eV": 1.01, "band_gap_with_spin_orbit_eV": 0.93, "magnetic_order": "ferromagnetic", "kind_of_order_is_decided_in_this_method": false}, "notes_on_the_results": {"notes": ["Both edges belong to the minority spin.", "The gap with spin–orbit coupling is HSE06's, less the 0.08 eV that the coupling takes from the gap in r²SCAN+U on this structure.", "The remaining notes are on the crystal's structure and ground state.", "The magnetic order is undecided, since the lowest states are too close to rank with confidence.", "The gap depends on the order: in r²SCAN+U and on the same k-points, another state, with opposed spins and no net moment, has a gap that is 0.06 eV wider."]}, "run_times": {"this_property": ["HSE06 single point with band energies (9 atoms, 4×4×4 k-mesh, bands at 3 k-points, spin-polarised): 63 s on 16 vCPUs (Intel Xeon)."]}}